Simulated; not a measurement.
{"formula": "SrCrNiAs2", "space_group": "I-4m2", "property": "relaxed structure and formation energy", "method": {"name": "r²SCAN", "program": "dft", "known_error": "On magnetic metals in our tests, it missed measured formation enthalpies by 0.08 eV per atom and volumes by 2% on average. Its competing phases and elements may have used any of our builds. Put on one zero, their energies agreed within 0.13 meV per atom in nine of ten, but about one magnetic run in fifty ended in another state."}, "notes": ["A learned potential took the relaxation's first steps, and DFT finished it. No distortion of lower symmetry was looked for, except any that an order of spins or orbitals brings, so the crystal may be unstable against one.", "The hull is built from a list of measured and predicted phases of these elements, in the same method. Most of those were relaxed by a learned potential and then loosely by DFT, which in a few left the potential's cell as it was.", "In our tests the cohesive energies of 22 transition metals missed by 0.4 eV per atom on average, and a compound carries its elements' errors in proportion.", "The states at the Fermi level are averaged over about 0.1 eV.", "Our list of phases has no other structure of this formula, so none was compared.", "r²SCAN puts the magnetic metals Cr, Fe and Co too low in energy beside many of their compounds, so one that has been made can seem unstable, most of all where that element is among its competing phases. In our tests, the formation energies of CoSb, Co₂P, Zr₂Co, HfCo₂, FeGe, FeSi and Cr₃Si lay about 0.1 to 0.2 eV per atom above measured ones, but those of Pt's alloys with Cr or Fe (CrPt₃, FePt, FePt₃ and Fe₃Pt) lay about as far below.", "r²SCAN can give a metal moments that are too large, or that the real one lacks, and can choose the wrong order."], "structure": {"cell": {"a": 3.943, "c": 12.622}, "sites": [["Sr", "2a", 0, 0, 0], ["Cr", "2c", 0, 0.5, 0.25], ["Ni", "2d", 0, 0.5, 0.75], ["As", "4e", 0, 0, 0.3609]], "relaxed_in": "r²SCAN", "before_relaxation": {"source": "a calculated one from the Alexandria database", "space_group": "I-4m2", "cell": {"a": 3.956, "c": 12.5}, "sites": [["Sr", "2a", 0, 0, 0], ["Cr", "2c", 0, 0.5, 0.25], ["Ni", "2d", 0, 0.5, 0.75], ["As", "4e", 0, 0, 0.3609]]}}, "values": {"formation_energy_eV_per_atom": -0.734, "energy_above_hull_meV_per_atom": 0, "cohesive_energy_eV_per_atom": 3.87, "band_gap_eV": 0.0, "states_at_fermi_level_per_eV_per_atom": 0.24, "unenhanced_sommerfeld_coefficient_mJ_per_K2_per_mol_of_atoms": 0.58, "density_g_per_cm3": 5.89, "volume_Å3_per_atom": 19.62, "magnetic_order": "ferrimagnetic", "kind_of_order_is_decided_in_this_method": true, "net_moment_μB_per_formula_unit": 2.0, "dimensions_of_bonding": 3, "is_polar": false, "nearest_neighbours_Å": {"Cr–As": 2.42, "Ni–As": 2.42, "Sr–As": 3.29}, "neighbours": {"Sr": "8 As at 3.29 Å [SrAs₈ cube]", "Cr": "4 As at 2.42 Å and 4 Ni at 2.79 Å [CrAs₄ tetrahedron]", "Ni": "4 As at 2.42 Å and 4 Cr at 2.79 Å [NiAs₄ tetrahedron]", "As": "2 Cr at 2.42 Å, 2 Ni at 2.42 Å and 4 Sr at 3.29 Å"}, "shortest_distances_of_other_pairs_Å": {"Sr–Cr": 3.72, "Sr–Ni": 3.72, "Sr–Sr": 3.94, "Cr–Cr": 3.94, "Ni–Ni": 3.94}, "lowest_mixture_of_other_formulas": [{"formula": "Sr2Cr3NiAs4", "space_group": "P-4m2", "share_of_atoms": 0.571, "formation_energy_eV_per_atom": -0.712, "structure_is_from": "our own calculations"}, {"formula": "SrNi5As3", "space_group": "Cmcm", "share_of_atoms": 0.257, "formation_energy_eV_per_atom": -0.551, "structure_is_from": "the Materials Project"}, {"formula": "SrAs", "space_group": "P-62m", "share_of_atoms": 0.114, "formation_energy_eV_per_atom": -1.291, "structure_is_from": "the Materials Project"}, {"formula": "CrAs", "space_group": "P6_3/mmc", "share_of_atoms": 0.057, "formation_energy_eV_per_atom": -0.404, "structure_is_from": "the Materials Project"}], "energy_above_that_mixture_meV_per_atom": -15}, "notes_on_the_results": {"notes": ["Through its 8 As, Sr shares faces with 4 Sr, edges with 4 Sr, 4 Cr and 4 Ni, and corners with 8 Cr and 8 Ni. Through its 4 As, Cr shares edges with 4 Sr and 4 Ni, and corners with 8 Sr and 4 Cr (Cr–As–Cr 109°). Through its 4 As, Ni shares edges with 4 Sr and 4 Cr, and corners with 8 Sr and 4 Ni (Ni–As–Ni 109°).", "The formation energy is relative to fcc Sr (ferromagnetic in r²SCAN, unlike the real metal; the moments lower that metal by about 8 meV per Sr atom), antiferromagnetic bcc Cr, ferromagnetic fcc Ni and black As (not its usual form).", "The relaxed crystal is itself among the listed phases, one from Alexandria.", "Its electrons could fill whole bands, but these overlap the next by at least 1.55 eV."]}, "run_times": {"relaxation_and_ground_state": ["The learned potential PET-OMat, first guess at the structure, which DFT may not use (5 atoms): 7 s on 4 vCPUs (Intel Xeon).", "r²SCAN single point, 2 runs (5 atoms, spin-polarised): 23 s (100 k-points) and 45 s (512 k-points, light settings) on 4 vCPUs (AMD EPYC).", "r²SCAN relaxation (5 atoms, 400 k-points, spin-polarised, 5 steps): 20 s on 4 vCPUs (AMD EPYC).", "r²SCAN relaxation (10 atoms, 486 k-points, spin-polarised, 4 steps): 21 s on 16 vCPUs (AMD EPYC).", "r²SCAN single point, 7 runs: from 8 s (5 atoms, 512 k-points, light settings) to 47 s (10 atoms, 256 k-points, spin-polarised, light settings) on 4 vCPUs (AMD EPYC), summing to 2.8 min.", "r²SCAN single point, 4 runs (spin-polarised): from 15 s (10 atoms, 486 k-points) to 42 s (20 atoms, 256 k-points) on 16 vCPUs (AMD EPYC), summing to 93 s.", "r²SCAN single point with band energies (5 atoms, 1,024 k-points, bands at 210 k-points, spin-polarised): 20 s on 16 vCPUs (AMD EPYC).", "r²SCAN single point with band energies, 2 runs (5 atoms, 1,024 k-points, spin-polarised): 27 s (bands at 11 k-points) and 34 s (bands at 21 k-points) on 4 vCPUs (AMD EPYC).", "Together these used 57 vCPU-minutes."]}}